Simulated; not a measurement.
{"formula": "Hf4MoZn3", "space_group": "P4/mmm", "property": "orbital make-up of the electronic states", "method": {"name": "r²SCAN, with Löwdin's projections of the states", "program": "our DFT code", "known_error": "In our tests on 61 crystals, our DFT code and VASP agreed within 0.05 eV on a centre and 1 point on a share nine times in ten, but another choice of orbitals often changes a share by 10 to 60% of itself, and typically moves a centre by 0.1 eV, or by 0.3 for an early metal's d and 0.7 for a metal's p."}, "notes": ["Our DFT code projects the states on free atoms' orbitals, made orthogonal by Löwdin's method, and our own script averages over energy, so counts and shares are approximate.", "A shell's centre is the mean energy of the middle 80% of its filled states, over all its element's atoms, and its marks are the means around their 10% and 90% points. Its count includes its share of the bonds, so a formally empty shell has one too.", "In our tests against measurement (in arXiv:1505.05245 and arXiv:2007.11150), r²SCAN put the d states of Zn and Cd 1.6 to 3.2 eV too high.", "Energies are from the Fermi level, and states are counted down to −17 eV. A shell may have gaps between its marks, so its centre is a mean and needn't be a level. Weight in a distant band can pull a mark far out, and the centre too.", "Densities of states are of both spins, and are converged to about 5%, except beside narrow peaks and in dips. Those at the Fermi level are averaged over about 0.1 eV, so beside a steep edge they take in its tail.", "The rest of the states lies in shells that aren't named, such as most elements' outer s, or in no orbital, as between the atoms. Most metals' empty p shells aren't projected on, so their neighbours' counts and shares take in part of that weight.", "These states are calculated without spin–orbit coupling, which would split Hf 5d."], "values": {"filled_shells": {"Hf 5d": {"electrons_per_atom": 3.4, "centre_eV": -1.82, "lower_mark_eV": -4.9, "upper_mark_eV": -0.3}, "Mo 4d": {"electrons_per_atom": 5.5, "centre_eV": -1.61, "lower_mark_eV": -3.2, "upper_mark_eV": -0.5}, "Zn 3d": {"electrons_per_atom": 9.9, "centre_eV": -7.24, "lower_mark_eV": -7.4, "upper_mark_eV": -7.0}}, "states_at_the_fermi_level_per_eV_per_atom": 0.5, "mean_states_per_eV_per_atom_in_ranges_from_the_fermi_level": {"−1.5 to 0 eV": 0.96, "−0.3 to 0 eV": 0.78, "0 to 0.3 eV": 0.46, "0 to 1.5 eV": 0.49}, "shares_at_the_fermi_level_percent": {"Hf 5d": 60, "Mo 4d": 17, "Zn 3d": 1, "the rest": 22}, "states_at_the_fermi_level_per_eV_per_atom_of_its_element": {"Hf 5d": 0.61, "Mo 4d": 0.69, "Zn 3d": 0.012}}, "structure": {"cell": {"a": 3.337, "c": 12.901}, "sites": [["Hf", "2g", 0, 0, 0.1207], ["Hf", "2g", 0, 0, 0.3748], ["Mo", "1c", 0.5, 0.5, 0], ["Zn", "1d", 0.5, 0.5, 0.5], ["Zn", "2h", 0.5, 0.5, 0.2503]], "relaxed_in": "r²SCAN", "starting_structure": "a calculated one from the Alexandria database"}, "ground_state": {"method": "r²SCAN", "program": "our DFT code", "energy_above_hull_meV_per_atom": 11, "magnetic_order": "none"}, "notes_on_the_results": {"notes": ["Within 1.5 eV of the Fermi level the density of states, per eV and atom and averaged over about 0.1 eV, is highest (1.15) at −0.65 eV. It stays above half of that from −1.58 to −0.03 eV, which reaches beyond those 1.5 eV. Within 1.5 eV of the Fermi level it is lowest (0.30) at +0.75 eV."]}, "run_times": {"this_property": ["Our DFT code, r²SCAN single point with density of states (8 atoms, 363 k-points, 2,000-point k-mesh for the density of states): 15 s on 16 vCPUs (AMD EPYC)."]}}